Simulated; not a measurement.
{"formula": "Ti4CuGaN2", "space_group": "P-6m2", "property": "relaxed structure and formation energy", "method": {"name": "r²SCAN", "program": "dft", "known_error": "On compounds other than oxides and halides in our tests, it missed measured formation enthalpies by 0.06 eV per atom and volumes by 1.6% on average. Its competing phases and elements may have used any of our builds. Put on one zero, their energies agreed within 0.13 meV per atom in nine of ten, but about one magnetic run in fifty ended in another state."}, "notes": ["A learned potential took the relaxation's first steps, and DFT finished it. No distortion of lower symmetry was looked for, except any that an order of spins or orbitals brings, so the crystal may be unstable against one.", "The hull is built from a list of measured and predicted phases of these elements, in the same method. Most of those were relaxed by a learned potential and then loosely by DFT, which in a few left the potential's cell as it was.", "In our tests the cohesive energies of 22 transition metals missed by 0.4 eV per atom on average, and a compound carries its elements' errors in proportion.", "The states at the Fermi level are averaged over about 0.1 eV.", "A label such as Ti1 counts that element's sites, in the structure's order.", "Our list of phases has no other structure of this formula, so none was compared."], "values": {"formation_energy_eV_per_atom": -1.157, "energy_above_hull_meV_per_atom": 73, "cohesive_energy_eV_per_atom": 5.54, "band_gap_eV": 0.0, "states_at_fermi_level_per_eV_per_atom": 0.55, "unenhanced_sommerfeld_coefficient_mJ_per_K2_per_mol_of_atoms": 1.29, "density_g_per_cm3": 5.79, "volume_Å3_per_atom": 12.64, "magnetic_order": "none", "dimensions_of_bonding": 3, "is_polar": false, "nearest_neighbours_Å": {"Ti–N": 2.07, "Ti–Cu": 2.7, "Ti–Ga": 2.77}, "neighbours": {"Ti1": "3 N at 2.07 Å, 3 Ga at 2.77 Å and 9 Ti (3 at 2.88 and 6 at 2.98 Å)", "Ti2": "3 N at 2.07 Å, 3 Cu at 2.70 Å and 9 Ti (3 at 2.88 and 6 at 2.98 Å)", "Cu": "6 Ti at 2.70 Å and 6 Cu at 2.98 Å [anticuboctahedron]", "Ga": "6 Ti at 2.77 Å and 6 Ga at 2.98 Å [anticuboctahedron]", "N": "6 Ti at 2.07 Å [NTi₆ octahedron]"}, "lowest_mixture_of_other_formulas": [{"formula": "Ti3GaN", "space_group": "Cmcm", "share_of_atoms": 0.5, "formation_energy_eV_per_atom": -1.175, "structure_is_from": "OQMD"}, {"formula": "Ti6N5", "space_group": "C2/m", "share_of_atoms": 0.275, "formation_energy_eV_per_atom": -1.854, "structure_is_from": "Alexandria"}, {"formula": "Cu", "share_of_atoms": 0.125}, {"formula": "Ti2GaN", "space_group": "P6_3/mmc", "share_of_atoms": 0.1, "formation_energy_eV_per_atom": -1.325, "structure_is_from": "the Materials Project"}], "energy_above_that_mixture_meV_per_atom": 73}, "structure": {"cell": {"a": 2.983, "c": 13.124}, "sites": [["Ti", "2g", 0, 0, 0.335], ["Ti", "2h", "1/3", "2/3", 0.1588], ["Cu", "1a", 0, 0, 0], ["Ga", "1d", "1/3", "2/3", 0.5], ["N", "2i", "2/3", "1/3", 0.2468]], "relaxed_in": "r²SCAN", "before_relaxation": {"source": "a calculated one from the Open Quantum Materials Database", "space_group": "P-6m2", "cell": {"a": 2.99, "c": 13.178}, "sites": [["Ti", "2g", 0, 0, 0.3353], ["Ti", "2h", "1/3", "2/3", 0.1586], ["Cu", "1a", 0, 0, 0], ["Ga", "1d", "1/3", "2/3", 0.5], ["N", "2i", "2/3", "1/3", 0.2468]]}}, "notes_on_the_results": {"notes": ["Through its 3 N, each Ti shares edges with 3 Ti, and corners with 9 Ti (Ti–N–Ti 92 to 180°). That count leaves out Cu and Ga.", "The formation energy is relative to ω-Ti (lower in r²SCAN than its usual form), fcc Cu, α-Ga and N₂ molecules.", "No lower state came from starting with parallel or opposed spins."]}, "run_times": {"relaxation_and_ground_state": ["The learned potential PET-MAD, first guess at the structure, which DFT may not use (8 atoms): 10 s on 4 vCPUs (Intel Xeon).", "r²SCAN single point, 10 runs (8 atoms): from 5 s (432 k-points, light settings) to 11 s (1,156 k-points) on 4 vCPUs (AMD EPYC), summing to 78 s.", "r²SCAN single point, 2 runs (16 atoms, 288 k-points, spin-polarised, light settings): 24 to 31 s each on 16 vCPUs (AMD EPYC).", "r²SCAN relaxation (8 atoms, 441 k-points, 6 steps): 11 s on 4 vCPUs (AMD EPYC).", "r²SCAN single point with band energies (8 atoms, 507 k-points, bands at 174 k-points): 12 s on 4 vCPUs (AMD EPYC).", "Together these used 22 vCPU-minutes."]}}